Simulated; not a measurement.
{"material": "amorphous SiO₂/largely crystalline HfO₂ with an oxide layer of 75% Ti and 25% Sn", "family": "dipole layers between amorphous silica and largely crystalline hafnia", "design": {"dopant": "Sn", "codopant": "Ti", "share": 75}, "added_cations_1e14_per_cm2": {"Sn": 1.81, "Ti": 5.44}, "method": "Learned potentials made this structure. NEP89 quenched the two films, and PET-MAD relaxed them, and then, with every mass set to 25 u, melted the middle of the stack at 5000 K, held it at 3200 K for 4.5 ps, cooled it to 1400 K in 9 ps and then to 100 K, and relaxed it. r²SCAN at 500 eV (PAW, Γ point, dipole correction) then relaxed it for up to 12 steps, towards 0.12 eV/Å. Atoms tagged 0 stayed where the potentials put them, and those tagged 2 moved as one body. The undoped stacks' and crystalline oxides' values were calculated beforehand in the DFT code, with the same PAW files. A threshold shift is the vacuum step of a blank, which is the same stack with a layer of HfO₂, less this stack's.", "check_against_measurements": "This method missed its check: for six elements, differences between mean shifts were 0.32 V off, where 0.25 was allowed and predicting no change gives 0.44. That supports a large change's direction, and not its size. The other quantities are unchecked. No measured shift was compared for Sn. Measured with Ti alone, in other stacks: about +0.25 V for 1 nm of its oxide (Maeng et al., Applied Physics Letters 96, 082905, 2010).", "limits": "There is no silicon channel, gate metal or fixed charge, and the layer was put at the interface by hand. The potentials have no explicit long-range electrostatics. PET-MAD's energies favour large dipoles more than r²SCAN's do, so it probably exaggerates differences between layers. The slab's free faces can set its gap. The melt's height is fixed by an assumed volume for each oxide, which the added thickness mostly repeats.", "note": "This is one small glass. Its step scatters from glass to glass by 0.6 to 1.2 V, depending on the layer, so only the mean of many is a prediction. A state's shares are as the DFT code divides it among the atoms, and another division would give other shares.", "zero_of_the_shifts": "The blank only adds HfO₂ to HfO₂, which should shift nothing, yet its vacuum step lies 0.26 ± 0.05 V from that of the stack with no layer, for an unknown cause. So the zero of these shifts is unsure by about that much, and those from the blank were mostly more negative than the measured ones. This layer's mean shift is negative from the blank and positive from the stack with no layer, so the calculation doesn't show which way it moves a threshold.", "threshold_shift_of_all_cells_V": {"mean": -0.15, "standard_error": 0.065, "cells": 123, "mean_from_the_stack_with_no_layer": 0.126}, "r2SCAN": {"vacuum_step_hafnia_less_silica_eV": -0.545, "slab_gap_eV": 2.031, "highest_filled_state_shares": {"O": 0.96, "Si": 0.0, "Hf": 0.04, "Ti": 0.0, "Sn": 0.0}, "lowest_empty_state_shares": {"O": 0.47, "Si": 0.02, "Hf": 0.02, "Ti": 0.11, "Sn": 0.39}, "threshold_shift_V": -0.975, "largest_force_left_eV_per_angstrom": 0.615, "dopants": {"Sn": {"effective_coordination_number": 4.27, "oxygen_bond_angstrom": 1.981, "share_of_its_oxygens_on_Si": 0.33, "share_of_its_oxygens_on_Hf": 0.56}, "Ti": {"effective_coordination_number": 4.38, "oxygen_bond_angstrom": 1.889, "share_of_its_oxygens_on_Si": 0.24, "share_of_its_oxygens_on_Hf": 0.76}}, "Si_O_Si_bridges": 44, "oxygens_on_one_Si": 9, "O_O_bonds": 0}, "structure_from_the_learned_potentials": {"cell_angstrom": [10.5, 10.5, 29.0], "elements": "O Si O Si O O O Si O O Si Si O O Si Si O Si O Si O O O O O O Si O O Si Si O Si O O O O O O O O O Si O Si Si Si Si O O O O O O O O Si Si O O O O Si Si O O Si O O O O Si O O Hf O Hf O O O O O O O Hf Hf O Hf O O O O O O O O O O O Hf O Hf O O O Hf Hf O Hf O Hf O O O O Hf O O O O O Hf Hf Hf O Hf O Hf O O O O O Hf Hf O Hf Hf Hf O Hf O Hf O O O O Ti O Ti O O Ti O O Ti O O O O O O Ti Ti Sn O O Sn", "tags": "100110101110011100010110001110011100100000011001011110001000101100111110121121111111111222122111222222212111222122212121222111112221211222211122111111111111111111111111", "positions_angstrom": [[5.574, 0.559, 11.247], [8.084, 5.656, 6.537], [2.458, 1.23, 7.734], [3.015, 3.152, 11.318], [4.188, 6.199, 9.951], [4.621, 7.228, 5.442], [4.619, 2.964, 11.57], [8.967, 0.831, 7.122], [0.474, 7.835, 14.558], [8.826, 7.987, 15.894], [3.892, 5.938, 11.601], [7.81, 8.662, 6.739], [7.625, 8.585, 8.372], [8.322, 6.941, 10.374], [2.813, 8.499, 11.402], [7.923, 8.436, 9.956], [8.011, 5.58, 8.166], [2.859, 3.557, 5.704], [8.404, 7.239, 6.21], [9.638, 4.504, 14.091], [5.014, 1.647, 7.18], [6.984, 7.064, 14.344], [2.506, 2.95, 9.786], [6.356, 9.006, 6.107], [0.539, 3.223, 7.902], [4.599, 8.04, 7.906], [5.884, 2.139, 11.027], [8.971, 4.445, 10.269], [9.97, 3.04, 14.927], [5.016, 5.669, 5.856], [3.93, 6.607, 8.332], [6.529, 8.753, 10.7], [1.23, 7.399, 9.151], [2.774, 4.725, 11.657], [9.648, 1.973, 6.173], [4.716, 5.544, 7.434], [0.678, 0.563, 10.636], [10.43, 6.488, 8.89], [6.643, 5.344, 5.772], [5.637, 10.237, 8.695], [2.336, 6.854, 8.09], [2.965, 3.714, 7.316], [6.07, 1.26, 8.327], [4.4, 1.387, 16.268], [1.225, 6.617, 15.346], [10.417, 3.417, 6.383], [4.815, 8.59, 6.376], [1.367, 0.626, 12.12], [9.85, 0.458, 8.416], [9.17, 9.392, 10.338], [7.361, 2.572, 11.523], [2.276, 1.99, 12.161], [1.75, 7.462, 10.683], [3.967, 4.629, 5.109], [7.546, 1.38, 7.68], [0.984, 8.976, 8.981], [5.366, 9.775, 10.256], [3.644, 0.997, 6.591], [3.87, 9.921, 6.161], [9.304, 4.615, 6.152], [4.964, 5.505, 12.743], [1.226, 3.705, 5.401], [8.997, 5.827, 9.427], [8.308, 3.917, 11.667], [8.76, 9.914, 6.334], [3.258, 1.998, 5.345], [10.444, 10.078, 9.599], [3.887, 9.165, 10.366], [5.92, 2.384, 9.437], [9.51, 3.591, 12.679], [7.21, 9.884, 17.267], [2.073, 2.758, 8.268], [4.874, 2.657, 20.277], [3.257, 9.089, 22.069], [6.783, 8.106, 16.241], [9.984, 5.438, 19.436], [1.505, 7.975, 22.354], [1.5, 3.045, 20.242], [5.846, 2.807, 17.769], [2.815, 6.823, 15.221], [9.55, 6.003, 13.309], [8.577, 9.13, 20.215], [2.304, 5.677, 19.598], [2.276, 9.413, 16.425], [3.272, 9.035, 19.68], [3.301, 3.898, 19.622], [3.58, 7.738, 18.161], [10.256, 0.062, 23.457], [8.504, 4.16, 23.883], [5.003, 4.159, 23.891], [2.855, 3.501, 15.427], [8.507, 1.354, 23.832], [1.507, 9.414, 23.881], [5.255, 6.79, 16.486], [4.62, 10.341, 18.486], [3.137, 2.626, 18.061], [10.254, 9.09, 22.068], [8.504, 9.412, 23.883], [5.004, 6.602, 23.834], [3.256, 5.309, 23.459], [10.252, 1.312, 21.873], [3.257, 0.059, 23.46], [1.502, 6.604, 23.826], [5.692, 4.167, 15.353], [1.501, 1.355, 23.83], [0.186, 9.107, 16.221], [10.172, 3.378, 19.372], [9.503, 0.108, 15.686], [6.755, 0.06, 23.459], [3.258, 3.84, 22.068], [8.503, 2.724, 22.357], [6.802, 7.728, 18.304], [6.751, 3.841, 22.07], [3.257, 1.313, 21.877], [5.006, 9.411, 23.887], [10.477, 9.978, 19.967], [6.75, 6.563, 21.877], [5.16, 5.092, 20.047], [6.752, 9.091, 22.067], [2.026, 0.068, 19.229], [10.255, 6.562, 21.873], [8.504, 7.975, 22.357], [6.754, 5.309, 23.461], [8.859, 0.891, 17.496], [5.131, 8.284, 20.214], [7.412, 3.707, 16.532], [8.387, 3.218, 20.29], [5.253, 6.4, 18.545], [1.508, 4.162, 23.883], [3.256, 6.563, 21.876], [5.008, 1.354, 23.836], [0.378, 0.635, 13.347], [8.506, 6.601, 23.827], [2.786, 0.746, 17.464], [6.524, 3.585, 19.622], [10.256, 3.838, 22.068], [5.005, 7.973, 22.358], [1.507, 2.724, 22.356], [10.256, 5.31, 23.456], [1.402, 8.347, 20.201], [6.793, 9.454, 19.415], [10.036, 9.538, 18.047], [5.004, 2.723, 22.36], [6.754, 1.315, 21.876], [8.794, 9.074, 13.217], [7.312, 4.955, 12.375], [9.026, 2.99, 17.608], [4.254, 3.485, 16.535], [5.095, 9.162, 15.74], [3.755, 8.051, 16.253], [8.161, 4.694, 14.92], [9.956, 1.263, 19.224], [0.904, 5.982, 18.587], [6.938, 4.979, 18.096], [7.329, 1.665, 16.179], [6.373, 5.365, 13.869], [0.905, 4.256, 17.772], [2.229, 9.736, 12.229], [0.806, 7.015, 16.919], [1.011, 1.398, 16.817], [7.136, 0.98, 18.926], [4.034, 4.862, 17.749], [8.949, 7.559, 14.041], [5.896, 0.922, 17.256], [1.022, 3.236, 16.059], [3.56, 7.39, 12.285], [0.613, 5.143, 14.977], [8.89, 0.684, 13.734]]}, "structure_after_r2SCAN": {"cell_angstrom": [10.5, 10.5, 29.0], "elements": "O Si O Si O O O Si O O Si Si O O Si Si O Si O Si O O O O O O Si O O Si Si O Si O O O O O O O O O Si O Si Si Si Si O O O O O O O O Si Si O O O O Si Si O O Si O O O O Si O O Hf O Hf O O O O O O O Hf Hf O Hf O O O O O O O O O O O Hf O Hf O O O Hf Hf O Hf O Hf O O O O Hf O O O O O Hf Hf Hf O Hf O Hf O O O O O Hf Hf O Hf Hf Hf O Hf O Hf O O O O Ti O Ti O O Ti O O Ti O O O O O O Ti Ti Sn O O Sn", "tags": "100110101110011100010110001110011100100000011001011110001000101100111110121121111111111222122111222222212111222122212121222111112221211222211122111111111111111111111111", "positions_angstrom": [[5.57, 0.524, 11.264], [8.084, 5.656, 6.537], [2.458, 1.23, 7.734], [3.123, 3.178, 11.29], [4.23, 6.219, 9.948], [4.621, 7.228, 5.442], [4.717, 2.975, 11.593], [8.967, 0.831, 7.122], [0.937, 7.476, 14.186], [9.297, 7.624, 15.505], [3.994, 5.958, 11.597], [7.81, 8.662, 6.739], [7.625, 8.585, 8.372], [8.332, 6.917, 10.383], [2.814, 8.489, 11.409], [7.925, 8.415, 9.945], [8.011, 5.58, 8.166], [2.859, 3.557, 5.704], [8.404, 7.239, 6.21], [9.841, 4.413, 13.843], [5.014, 1.647, 7.18], [7.424, 6.997, 13.909], [2.562, 2.987, 9.774], [6.356, 9.006, 6.107], [0.539, 3.223, 7.902], [4.599, 8.04, 7.906], [5.931, 2.084, 11.036], [9.02, 4.396, 10.215], [9.991, 2.799, 14.842], [5.016, 5.669, 5.856], [3.93, 6.607, 8.332], [6.526, 8.722, 10.689], [1.232, 7.397, 9.153], [2.882, 4.74, 11.678], [9.648, 1.973, 6.173], [4.716, 5.544, 7.434], [0.709, 0.575, 10.578], [10.43, 6.488, 8.89], [6.643, 5.344, 5.772], [5.637, 10.237, 8.695], [2.336, 6.854, 8.09], [2.965, 3.714, 7.316], [6.07, 1.26, 8.327], [4.758, 0.803, 15.836], [1.621, 6.184, 14.918], [10.417, 3.417, 6.383], [4.815, 8.59, 6.376], [1.452, 0.665, 12.012], [9.85, 0.458, 8.416], [9.179, 9.369, 10.334], [7.474, 2.383, 11.466], [2.384, 1.985, 12.095], [1.75, 7.464, 10.69], [3.967, 4.629, 5.109], [7.546, 1.38, 7.68], [0.984, 8.976, 8.981], [5.368, 9.757, 10.25], [3.644, 0.997, 6.591], [3.87, 9.921, 6.161], [9.304, 4.615, 6.152], [5.113, 5.558, 12.71], [1.226, 3.705, 5.401], [9.008, 5.81, 9.418], [8.387, 3.758, 11.569], [8.76, 9.914, 6.334], [3.258, 1.998, 5.345], [10.438, 10.066, 9.581], [3.873, 9.178, 10.376], [5.909, 2.361, 9.455], [9.609, 3.372, 12.549], [7.709, 9.419, 16.933], [2.073, 2.758, 8.268], [5.373, 2.002, 19.855], [3.743, 8.369, 21.686], [7.265, 7.67, 15.92], [10.459, 4.867, 19.095], [1.99, 7.255, 21.972], [1.992, 2.464, 19.851], [6.39, 2.133, 17.157], [3.219, 6.28, 14.889], [9.825, 5.847, 12.955], [9.039, 8.698, 19.807], [2.779, 5.072, 19.058], [2.771, 8.839, 16.141], [3.714, 8.38, 19.321], [3.807, 3.314, 19.295], [4.195, 7.141, 17.73], [10.741, -0.658, 23.075], [8.99, 3.439, 23.501], [5.489, 3.439, 23.508], [3.206, 3.057, 15.02], [8.992, 0.633, 23.45], [1.993, 8.693, 23.498], [5.838, 6.197, 15.837], [5.132, 9.853, 18.083], [3.644, 2.096, 17.694], [10.74, 8.369, 21.685], [8.989, 8.691, 23.5], [5.49, 5.882, 23.451], [3.742, 4.589, 23.077], [10.738, 0.592, 21.49], [3.743, -0.662, 23.077], [1.988, 5.883, 23.444], [6.134, 3.634, 14.915], [1.987, 0.635, 23.447], [0.706, 8.596, 15.972], [10.652, 2.835, 19.058], [10.049, -0.311, 15.608], [7.241, -0.66, 23.077], [3.743, 3.119, 21.686], [8.989, 2.004, 21.975], [7.206, 7.219, 17.944], [7.237, 3.12, 21.687], [3.742, 0.592, 21.495], [5.491, 8.69, 23.504], [11.003, 9.377, 19.716], [7.235, 5.843, 21.495], [5.686, 4.424, 19.543], [7.238, 8.371, 21.685], [2.54, -0.537, 18.89], [10.74, 5.841, 21.49], [8.989, 7.255, 21.974], [7.239, 4.588, 23.079], [9.281, 0.288, 17.444], [5.571, 7.837, 19.894], [7.962, 3.139, 15.998], [8.868, 2.559, 19.923], [5.87, 5.614, 17.991], [1.993, 3.441, 23.5], [3.742, 5.842, 21.493], [5.494, 0.633, 23.453], [0.416, 0.906, 13.194], [8.992, 5.88, 23.444], [3.205, 0.248, 17.13], [7.046, 2.773, 19.12], [10.742, 3.117, 21.685], [5.491, 7.252, 21.976], [1.992, 2.003, 21.973], [10.742, 4.589, 23.074], [1.879, 7.692, 19.803], [7.191, 8.903, 19.178], [10.584, 8.946, 17.786], [5.49, 2.002, 21.977], [7.239, 0.594, 21.493], [9.006, 9.211, 13.161], [7.396, 4.736, 12.35], [9.305, 2.3, 17.352], [4.681, 2.884, 16.058], [5.569, 8.738, 15.588], [4.217, 7.514, 15.911], [8.51, 4.732, 14.811], [10.547, 0.69, 18.911], [1.324, 5.414, 18.161], [7.45, 4.325, 17.621], [7.792, 1.108, 15.272], [6.497, 5.256, 13.828], [1.202, 3.683, 17.323], [2.197, 9.731, 12.238], [1.176, 6.494, 16.503], [1.6, 0.934, 16.257], [7.516, 0.488, 18.607], [4.551, 4.277, 17.227], [9.259, 7.43, 13.666], [6.198, 0.225, 16.879], [1.356, 2.762, 15.583], [3.607, 7.398, 12.277], [0.925, 4.729, 14.51], [9.209, 0.469, 14.015]]}, "run_times": ["melt and quench of 2 cells with the learned potential PET-MAD, 64 runs (168 atoms): 2,200 to 5,316 s each on 4 vCPUs (AMD EPYC, Intel Xeon).", "r²SCAN relaxation, 128 runs (168 atoms): 105 to 1,274 s each on 16 vCPUs (AMD EPYC, Intel Xeon).", "HSE06 single point, 4 runs (168 atoms): 670 to 1,073 s each on 16 vCPUs (AMD EPYC, Intel Xeon)."]}